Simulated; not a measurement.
{"formula": "Sr4SiAs4", "space_group": "P4_2/nmc", "property": "band gap under pressure", "method": {"name": "r²SCAN+rVV10, from cells of slightly less and more volume with the shape and atoms relaxed, at 0 K", "program": "dft", "known_error": "In our tests of r²SCAN on nine mostly stiff crystals without moments, the gap's dE/d ln V was on average 1.0 eV from the measured one and its dE/dP 7 meV per GPa, though a soft crystal's error per GPa can be many times that."}, "caution": "The crystal's structure or ground state is in some doubt; see the notes after the results.", "values": {"gap_slope_with_pressure_meV_per_GPa": -27.6, "gap_slope_with_log_volume_eV": 1.32, "least_direct_gap_slope_with_log_volume_eV": 1.32, "hydrostatic_bulk_modulus_GPa": 47.9}, "structure": {"origin_choice": 2, "cell": {"a": 8.884, "c": 6.505}, "sites": [["Sr", "8g", 0.25, 0.0184, 0.5661], ["Si", "2a", 0.75, 0.25, 0.75], ["As", "8g", 0.25, 0.5248, 0.0487]], "relaxed_in": "r²SCAN+rVV10", "starting_structure": "a calculated one from the Alexandria database"}, "ground_state": {"method": "r²SCAN+rVV10", "program": "dft", "energy_above_hull_meV_per_atom": 31, "band_gap_eV": 0.65, "magnetic_order": "none"}, "notes_on_the_results": {"notes": ["With 2% less and more volume (steps of 0.02 in ln V), and the shape and atoms relaxed, the pressure changes by +1.00 and −0.91 GPa, which is a bulk modulus of 47.9 GPa. Each 1% of volume changes a by 0.32% and c by 0.37%.", "The r²SCAN+rVV10 gap changes by −27 meV when squeezed and by +26 meV when stretched, so dE/d ln V is 1.32 eV and dE/dP is −27.6 meV per GPa.", "The gap stays direct, so the least direct gap has nearly the same slope.", "The remaining notes are on the crystal's structure and ground state.", "The crystal lies 31 meV per atom above another structure of this formula, one from the Materials Project in space group P-43n.", "At its size, the gap in r²SCAN+rVV10 is typically 20 to 40% too narrow, by our tests, and can be under half the real one."]}, "run_times": {"this_property": ["r²SCAN+rVV10 relaxation in a fixed cell, 5 runs (18 atoms, 72 k-points): from 10 s (1 step) to 20 s (3 steps) on 16 vCPUs (Intel Xeon), summing to 72 s.", "r²SCAN+rVV10 single point with band energies, 3 runs (18 atoms, 54 k-points, bands at 32 k-points): 13 to 22 s each on 16 vCPUs (Intel Xeon), summing to 56 s.", "Together these used 34 vCPU-minutes."]}}